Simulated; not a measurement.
{"material": "amorphous SiO₂/largely crystalline HfO₂ with an oxide layer of 75% Ba and 25% W", "family": "dipole layers between amorphous silica and largely crystalline hafnia", "design": {"dopant": "W", "codopant": "Ba", "share": 75}, "added_cations_1e14_per_cm2": {"Ba": 5.44, "W": 1.81}, "method": "Learned potentials made this structure. NEP89 quenched the two films, and PET-MAD relaxed them, and then, with every mass set to 25 u, melted the middle of the stack at 5000 K, held it at 3200 K for 4.5 ps, cooled it to 1400 K in 9 ps and then to 100 K, and relaxed it. r²SCAN at 500 eV (PAW, Γ point, dipole correction) then relaxed it for up to 12 steps, towards 0.12 eV/Å. Atoms tagged 0 stayed where the potentials put them, and those tagged 2 moved as one body. The undoped stacks' and crystalline oxides' values were calculated beforehand in the DFT code, with the same PAW files. A threshold shift is the vacuum step of a blank, which is the same stack with a layer of HfO₂, less this stack's.", "check_against_measurements": "This method missed its check: for six elements, differences between mean shifts were 0.32 V off, where 0.25 was allowed and predicting no change gives 0.44. That supports a large change's direction, and not its size. The other quantities are unchecked. No measured shift was compared for Ba. No measured shift was compared for W.", "limits": "There is no silicon channel, gate metal or fixed charge, and the layer was put at the interface by hand. The potentials have no explicit long-range electrostatics. PET-MAD's energies favour large dipoles more than r²SCAN's do, so it probably exaggerates differences between layers. The slab's free faces can set its gap. The melt's height is fixed by an assumed volume for each oxide, which the added thickness mostly repeats.", "note": "This is one small glass. Its step scatters from glass to glass by 0.6 to 1.2 V, depending on the layer, so only the mean of many is a prediction. A state's shares are as the DFT code divides it among the atoms, and another division would give other shares.", "zero_of_the_shifts": "The blank only adds HfO₂ to HfO₂, which should shift nothing, yet its vacuum step lies 0.26 ± 0.05 V from that of the stack with no layer, for an unknown cause. So the zero of these shifts is unsure by about that much, and those from the blank were mostly more negative than the measured ones.", "threshold_shift_of_all_cells_V": {"mean": -1.109, "standard_error": 0.077, "cells": 126, "mean_from_the_stack_with_no_layer": -0.844}, "r2SCAN": {"vacuum_step_hafnia_less_silica_eV": -0.596, "slab_gap_eV": 3.811, "highest_filled_state_shares": {"Si": 0.0, "O": 0.95, "Hf": 0.04, "Ba": 0.01, "W": 0.0}, "lowest_empty_state_shares": {"Si": 0.0, "O": 0.4, "Hf": 0.05, "Ba": 0.03, "W": 0.53}, "threshold_shift_V": -1.187, "largest_force_left_eV_per_angstrom": 0.106, "dopants": {"Ba": {"effective_coordination_number": 5.75, "oxygen_bond_angstrom": 2.7, "share_of_its_oxygens_on_Si": 0.57, "share_of_its_oxygens_on_Hf": 0.39}, "W": {"effective_coordination_number": 3.91, "oxygen_bond_angstrom": 1.798, "share_of_its_oxygens_on_Si": 0.12, "share_of_its_oxygens_on_Hf": 0.38}}, "Si_O_Si_bridges": 43, "oxygens_on_one_Si": 10, "O_O_bonds": 0}, "structure_from_the_learned_potentials": {"cell_angstrom": [10.5, 10.5, 30.0], "elements": "Si Si Si O O Si O Si O O O O O Si O Si O Si O O O Si O O Si O O O O O Si Si Si O Si Si O Si O O O O Si O Si O O O O O Si Si O O O Si Si O O O Si O O Si O O O O O O O O O O Hf O Hf Hf Hf O O Hf O O O O O O Hf Hf O Hf Hf O O Hf Hf O O Hf Hf Hf O O O Hf O Hf O Hf Hf O O O O O Hf O O Hf O O O O O O O O O O Hf O O O O O Hf O O Hf O O O Hf O O O O O O Ba O Ba Ba Ba O Ba W W O O Ba O O", "tags": "01111111100001010101110111110010001100111110011111000000000100001001011121112222112112211221212212122121211122121112112211112121121122212122222111111111111111111111", "positions_angstrom": [[6.223, 4.49, 6.544], [6.236, 4.395, 9.593], [8.216, 2.397, 9.804], [1.247, 0.51, 14.532], [8.916, 6.692, 12.537], [1.149, 5.82, 10.925], [0.776, 5.033, 9.549], [9.382, 5.185, 12.942], [0.391, 5.252, 12.254], [4.187, 0.811, 5.894], [7.568, 8.087, 5.995], [6.368, 3.982, 8.072], [7.666, 4.291, 5.796], [5.189, 6.159, 13.754], [9.73, 7.758, 7.476], [2.268, 1.68, 13.985], [4.166, 2.169, 8.088], [4.34, 8.842, 14.006], [9.373, 4.705, 7.731], [8.602, 3.861, 12.694], [2.736, 1.2, 12.452], [3.583, 0.084, 11.638], [4.89, 8.663, 6.349], [4.092, 7.341, 13.393], [7.664, 7.763, 12.655], [7.005, 5.786, 9.879], [7.074, 8.062, 11.133], [8.239, 9.085, 13.322], [3.679, 10.112, 8.187], [10.27, 10.38, 7.204], [7.656, 0.333, 8.952], [9.988, 9.17, 8.218], [6.169, 7.696, 6.804], [6.127, 0.39, 8.369], [6.326, 7.258, 9.944], [4.26, 5.589, 11.09], [9.416, 6.224, 5.447], [9.2, 7.764, 5.942], [9.637, 3.149, 9.984], [2.685, 5.55, 11.28], [7.955, 0.924, 10.506], [0.954, 7.426, 10.876], [1.194, 9.024, 10.465], [8.571, 9.499, 8.895], [10.389, 3.931, 8.743], [4.785, 7.005, 10.451], [8.236, 1.744, 8.296], [7.004, 3.246, 10.386], [2.708, 9.422, 10.914], [3.41, 1.651, 15.174], [9.216, 4.729, 6.1], [3.746, 9.859, 6.567], [6.428, 7.874, 8.428], [5.076, 3.48, 5.939], [2.205, 9.547, 6.026], [0.645, 10.102, 5.871], [0.906, 2.618, 6.201], [0.977, 9.071, 8.838], [0.717, 1.18, 5.399], [4.687, 4.454, 10.018], [3.995, 2.358, 6.468], [5.842, 6.102, 6.506], [2.51, 2.918, 6.076], [4.596, 0.791, 8.85], [4.437, 0.816, 10.451], [0.59, 2.769, 7.821], [10.373, 3.712, 5.525], [0.197, 9.903, 11.329], [10.183, 8.895, 5.176], [6.644, 6.857, 13.575], [5.574, 9.004, 14.98], [4.947, 5.146, 12.494], [9.789, 4.701, 23.002], [6.36, 0.798, 19.114], [7.981, 4.805, 19.156], [2.058, 4.013, 17.126], [1.04, 0.566, 23.295], [6.289, 8.474, 24.392], [2.785, 3.227, 24.394], [6.289, 9.948, 23.003], [4.438, 3.175, 20.293], [9.804, 1.972, 20.702], [6.288, 1.975, 22.809], [2.606, 6.017, 19.045], [5.859, 8.805, 19.619], [4.537, 1.931, 24.767], [1.039, 1.936, 24.767], [4.517, 0.771, 21.138], [6.324, 2.297, 20.47], [9.788, 3.229, 24.395], [2.79, 9.951, 23.009], [9.864, 7.22, 20.695], [6.286, 3.226, 24.394], [1.33, 9.872, 17.437], [1.039, 7.184, 24.768], [9.792, 8.478, 24.396], [4.482, 10.271, 19.301], [2.789, 1.978, 22.809], [7.844, 9.064, 17.623], [4.538, 0.564, 23.294], [4.536, 5.812, 23.288], [7.923, 9.925, 19.41], [6.292, 7.224, 22.805], [4.53, 6.448, 21.172], [8.034, 1.931, 24.766], [1.129, 9.971, 19.416], [10.02, 8.402, 18.847], [2.77, 2.235, 20.695], [8.04, 7.181, 24.761], [1.038, 5.817, 23.292], [6.385, 7.204, 20.705], [1.035, 4.378, 24.821], [8.315, 3.33, 20.552], [6.59, 3.407, 18.779], [9.274, 3.907, 17.49], [4.537, 4.372, 24.815], [1.133, 4.854, 18.587], [1.052, 0.829, 21.174], [9.795, 1.98, 22.811], [2.789, 8.476, 24.394], [0.525, 6.493, 16.973], [9.815, 5.812, 19.193], [9.684, 8.571, 15.785], [8.022, 0.845, 21.153], [8.037, 4.373, 24.817], [8.048, 5.943, 21.13], [9.791, 9.95, 23.008], [8.161, 8.462, 20.744], [1.025, 5.993, 21.212], [6.288, 4.698, 23.002], [2.664, 7.169, 20.662], [9.747, 0.541, 19.257], [4.54, 7.179, 24.761], [2.787, 7.228, 22.807], [9.799, 7.23, 22.808], [6.487, 6.105, 19.064], [8.037, 5.813, 23.29], [4.326, 10.277, 17.296], [2.785, 4.7, 23.006], [8.038, 0.562, 23.294], [4.541, 9.621, 24.819], [8.037, 9.622, 24.82], [1.041, 9.626, 24.824], [2.669, 10.442, 16.17], [8.238, 6.391, 16.996], [9.139, 2.248, 15.197], [3.061, 8.867, 19.601], [2.946, 8.968, 14.874], [1.519, 3.057, 13.761], [1.009, 3.247, 20.007], [5.616, 7.504, 17.077], [7.052, 3.904, 15.774], [4.628, 3.366, 17.112], [2.056, 5.186, 14.879], [7.612, 10.374, 15.431], [9.659, 5.161, 14.636], [0.409, 8.616, 13.547], [8.78, 3.872, 15.753], [9.58, 7.556, 17.217], [2.701, 0.976, 19.16], [4.797, 5.564, 15.188], [9.993, 1.732, 12.525], [0.951, 8.51, 20.845], [4.516, 9.873, 12.749]]}, "structure_after_r2SCAN": {"cell_angstrom": [10.5, 10.5, 30.0], "elements": "Si Si Si O O Si O Si O O O O O Si O Si O Si O O O Si O O Si O O O O O Si Si Si O Si Si O Si O O O O Si O Si O O O O O Si Si O O O Si Si O O O Si O O Si O O O O O O O O O O Hf O Hf Hf Hf O O Hf O O O O O O Hf Hf O Hf Hf O O Hf Hf O O Hf Hf Hf O O O Hf O Hf O Hf Hf O O O O O Hf O O Hf O O O O O O O O O O Hf O O O O O Hf O O Hf O O O Hf O O O O O O Ba O Ba Ba Ba O Ba W W O O Ba O O", "tags": "01111111100001010101110111110010001100111110011111000000000100001001011121112222112112211221212212122121211122121112112211112121121122212122222111111111111111111111", "positions_angstrom": [[6.223, 4.49, 6.544], [6.221, 4.393, 9.594], [8.206, 2.405, 9.786], [1.195, 0.538, 14.41], [8.882, 6.713, 12.423], [1.152, 5.822, 10.896], [0.794, 5.034, 9.516], [9.34, 5.211, 12.865], [0.352, 5.275, 12.194], [4.187, 0.811, 5.894], [7.568, 8.087, 5.995], [6.368, 3.982, 8.072], [7.666, 4.291, 5.796], [5.178, 6.234, 13.703], [9.73, 7.758, 7.476], [2.176, 1.752, 13.883], [4.166, 2.169, 8.088], [4.336, 8.904, 13.934], [9.373, 4.705, 7.731], [8.557, 3.883, 12.636], [2.675, 1.283, 12.36], [3.551, 0.156, 11.607], [4.89, 8.663, 6.349], [4.111, 7.42, 13.276], [7.656, 7.798, 12.603], [6.98, 5.787, 9.886], [7.016, 8.1, 11.104], [8.26, 9.124, 13.231], [3.679, 10.112, 8.187], [10.27, 10.38, 7.204], [7.654, 0.332, 8.953], [9.988, 9.17, 8.218], [6.169, 7.696, 6.804], [6.127, 0.39, 8.369], [6.294, 7.26, 9.934], [4.243, 5.588, 11.068], [9.416, 6.224, 5.447], [9.2, 7.764, 5.942], [9.626, 3.157, 9.972], [2.672, 5.522, 11.288], [7.949, 0.932, 10.494], [0.997, 7.429, 10.842], [1.2, 9.03, 10.454], [8.571, 9.499, 8.895], [10.389, 3.931, 8.743], [4.743, 6.995, 10.393], [8.234, 1.738, 8.283], [6.99, 3.238, 10.373], [2.7, 9.472, 10.892], [3.31, 1.773, 15.07], [9.216, 4.729, 6.1], [3.746, 9.859, 6.567], [6.428, 7.874, 8.428], [5.076, 3.48, 5.939], [2.205, 9.547, 6.026], [0.645, 10.102, 5.871], [0.906, 2.618, 6.201], [0.977, 9.071, 8.838], [0.717, 1.18, 5.399], [4.672, 4.44, 10.011], [3.995, 2.358, 6.468], [5.842, 6.102, 6.506], [2.51, 2.918, 6.076], [4.596, 0.791, 8.85], [4.438, 0.861, 10.437], [0.59, 2.769, 7.821], [10.373, 3.712, 5.525], [0.178, 9.887, 11.305], [10.183, 8.895, 5.176], [6.654, 6.888, 13.541], [5.597, 9.04, 14.869], [4.955, 5.188, 12.468], [9.74, 4.83, 22.829], [6.309, 0.903, 18.938], [7.916, 4.935, 18.983], [1.973, 4.089, 17.002], [0.991, 0.695, 23.122], [6.24, 8.603, 24.219], [2.736, 3.356, 24.221], [6.24, 10.077, 22.829], [4.393, 3.276, 20.084], [9.765, 2.09, 20.526], [6.239, 2.104, 22.636], [2.565, 6.136, 18.868], [5.809, 8.923, 19.484], [4.488, 2.06, 24.594], [0.99, 2.065, 24.594], [4.454, 0.887, 20.962], [6.295, 2.406, 20.293], [9.739, 3.358, 24.221], [2.741, 10.08, 22.835], [9.819, 7.333, 20.534], [6.236, 3.355, 24.22], [1.26, 9.946, 17.278], [0.99, 7.313, 24.594], [9.743, 8.607, 24.223], [4.429, 10.383, 19.134], [2.74, 2.107, 22.636], [7.808, 9.088, 17.51], [4.489, 0.693, 23.12], [4.487, 5.941, 23.114], [7.858, 10.025, 19.268], [6.243, 7.353, 22.632], [4.475, 6.558, 21.008], [7.985, 2.06, 24.592], [1.075, 10.067, 19.257], [9.996, 8.48, 18.694], [2.733, 2.334, 20.516], [7.99, 7.31, 24.588], [0.989, 5.946, 23.118], [6.329, 7.312, 20.547], [0.986, 4.507, 24.647], [8.284, 3.444, 20.37], [6.566, 3.506, 18.607], [9.203, 3.967, 17.356], [4.488, 4.501, 24.642], [1.08, 4.967, 18.452], [1.013, 0.943, 20.994], [9.746, 2.109, 22.637], [2.74, 8.605, 24.221], [0.462, 6.555, 16.82], [9.761, 5.924, 19.03], [9.587, 8.572, 15.648], [7.964, 0.964, 20.979], [7.988, 4.502, 24.643], [7.995, 6.057, 20.951], [9.742, 10.08, 22.834], [8.113, 8.572, 20.592], [0.978, 6.103, 21.03], [6.239, 4.827, 22.829], [2.618, 7.281, 20.494], [9.691, 0.633, 19.106], [4.491, 7.308, 24.588], [2.738, 7.356, 22.634], [9.75, 7.359, 22.635], [6.384, 6.194, 18.925], [7.988, 5.942, 23.116], [4.294, 10.344, 17.132], [2.736, 4.829, 22.832], [7.989, 0.691, 23.121], [4.492, 9.75, 24.646], [7.988, 9.752, 24.646], [0.992, 9.755, 24.651], [2.621, 10.536, 16.06], [8.16, 6.404, 16.914], [9.092, 2.289, 15.108], [3.017, 8.978, 19.452], [2.951, 9.026, 14.807], [1.367, 3.094, 13.654], [0.965, 3.348, 19.844], [5.523, 7.609, 16.983], [6.982, 3.955, 15.612], [4.568, 3.512, 17.018], [1.987, 5.218, 14.766], [7.612, 10.427, 15.331], [9.614, 5.23, 14.546], [0.411, 8.586, 13.511], [8.708, 3.92, 15.626], [9.499, 7.592, 17.104], [2.654, 1.08, 18.966], [4.733, 5.671, 15.132], [9.887, 1.666, 12.508], [0.903, 8.625, 20.699], [4.489, 9.973, 12.717]]}, "run_times": ["melt and quench of 2 cells with the learned potential PET-MAD, 64 runs (164 atoms): 1,806 to 5,911 s each on 4 vCPUs (AMD EPYC, Intel Xeon).", "r²SCAN relaxation, 127 runs (164 atoms): 127 to 850 s each on 16 vCPUs (AMD EPYC, Intel Xeon).", "HSE06 single point, 4 runs (164 atoms): 457 to 719 s each on 16 vCPUs (AMD EPYC)."]}